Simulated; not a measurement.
{"formula": "Be4B", "space_group": "P4/nmm", "property": "a first look at the mean thermal expansion and, from orthorhombic up, each axis's", "method": {"name": "quasi-harmonic phonons in a learned potential, starting from the crystal as relaxed in r²SCAN", "program": "the learned potential PET-MAD", "settings": {"potential": "PET-MAD"}, "run_in": "PET-MAD", "by_quantity": ["bulk modulus: PET-MAD, Reuss's bound at 300 K, on a structure that the potential relaxed and DFT didn't", "Grüneisen parameter: PET-MAD, quasi-harmonic to first order, on a structure that the potential relaxed and DFT didn't, at 300 K", "heat capacity: PET-MAD, quasi-harmonic to first order, at constant pressure, on a structure that the potential relaxed and DFT didn't, at 300 K", "linear thermal expansion: PET-MAD, quasi-harmonic to first order, on a structure that the potential relaxed and DFT didn't, at 300 K; a mean over directions", "mean linear thermal expansion: PET-MAD, quasi-harmonic to first order, on a structure that the potential relaxed and DFT didn't; a mean over directions"], "in_general": "The potential, not DFT, relaxes the crystal, whose phonons are calculated with it pulled and pushed. Grüneisen's relation gives the expansion, at the volume of 0 K. A potential's phonons can change erratically with strain. Which axis expands most is often wrong. The potential gives the forces and stresses. Our own scripts relax the crystal and take its compliance and force constants by finite differences, phonopy interpolates those, and the scripts sum over the modes.", "caveats": ["This first-order formula was chosen here over the full quasi-harmonic one because it matched measured expansions better, and this crystal may have been among those compared."]}, "caution": "Some of these results are doubtful; see the notes after them.", "structure": {"origin_choice": 2, "cell": {"a": 3.349, "c": 6.998}, "sites": [["Be", "2a", 0.75, 0.25, 0], ["Be", "2c", 0.25, 0.25, 0.4809], ["Be", "4f", 0.75, 0.25, 0.3051], ["B", "2c", 0.25, 0.25, 0.1693]], "relaxed_in": "r²SCAN", "starting_structure": "a measured one from the Crystallography Open Database"}, "values": {"mean_linear_thermal_expansion_at_300_K_by_a_learned_potential_in_10⁻⁶/K": 9.3, "mean_linear_thermal_expansion_from_300_to_1000_K_by_a_learned_potential_in_10⁻⁶/K": 13.1, "mean_Grüneisen_parameter_at_300_K_by_a_learned_potential": 1.04, "thermal_pressure_coefficient_at_300_K_by_a_learned_potential_in_MPa/K": 3.29, "Reuss_bulk_modulus_at_300_K_by_a_learned_potential_in_GPa": "117.5 (and 123.4 at 0 K without vibrations)", "heat_capacity_at_constant_pressure_at_300_K_by_a_learned_potential_in_J/(K·mol_of_atoms)": 15.4, "thermal_expansion_along_a_at_300_K_by_a_learned_potential_in_10⁻⁶/K": 10.3, "thermal_expansion_along_b_at_300_K_by_a_learned_potential_in_10⁻⁶/K": 10.3, "thermal_expansion_along_c_at_300_K_by_a_learned_potential_in_10⁻⁶/K": 7.2}, "notes_on_the_results": {"notes": ["Thermal expansion, quasi-harmonic to first order, in the learned potential PET-MAD, which learned r²SCAN. The potential itself relaxed the crystal, to 7.87 Å³ per atom, and every value here is for that structure, which DFT didn't relax. The phonons are on a dense mesh, with the crystal pulled and pushed a little. The axes are those of its cell in P4/nmm, with a = 3.35 and c = 7.00 Å. The values along them are very unsure: the length of our pulls alone can part two equivalent directions by 10 × 10⁻⁶/K, as it did when hcp Zr was treated as orthorhombic. It leaves out electrons, spins, defects, melting and other changes of phase, and any anharmonicity beyond the modes' shift with strain.", "At 300 K the mean linear coefficient is 9.3 × 10⁻⁶/K: 10.3 across c and 7.2 along c. The mean coefficient is 1.2 at 100 K, 5.7 at 200 K, 11.3 at 400 K, 12.6 at 500 K, 13.8 at 700 K, 14.5 at 1000 K and 14.9 at 1300 K, and averages 13.1 from 300 to 1000 K. The modes and the stiffness are kept as at 0 K, so a real crystal's coefficient usually rises further when hot.", "At 300 K the coefficient is the mean Grüneisen parameter, 1.04, times the heat capacity, 3.16 J/(K cm³), over three times the bulk modulus, 118.4 GPa by Reuss's bound, all at the volume that zero-point motion gives at 0 K. The first two multiply to the thermal pressure coefficient, by which the pressure rises at fixed volume: 3.29 MPa/K.", "The lowest third of the modes, at 329 cm⁻¹ on average and with 91% of their kinetic energy on Be, have a Grüneisen parameter of 0.97, and add 3.8 × 10⁻⁶/K to the mean coefficient. For the middle third (518 cm⁻¹, 76% on Be) those are 1.14 and 3.4, and for the highest (718 cm⁻¹, 73% on Be) 1.03 and 2.0.", "If the cell were held, the thermal pressure would grow by 3.49 across c and 2.85 along c, in MPa/K. The compliances that turn that into strain, at the volume of 0 K, are S₁₁ + S₁₂ = 3.22, S₁₃ = −0.34 and S₃₃ = 3.35 per TPa.", "Zero-point motion changes the static crystal's volume by +1.74%, and warming to 300 K by a further +0.34%. That takes the bulk modulus from the static crystal's 123.4 GPa to 117.5. The heat capacity at 300 K is 15.2 J/(K·mol of atoms) at constant volume, and 15.4 at constant pressure."], "on_the_method": {"caveats": ["The phonons are on a dense mesh, with the crystal pulled and pushed a little. The axes are those of its cell in P4/nmm, with a = 3.35 and c = 7.00 Å. The values along them are very unsure: the length of our pulls alone can part two equivalent directions by 10 × 10⁻⁶/K, as it did when hcp Zr was treated as orthorhombic. It leaves out electrons, spins, defects, melting and other changes of phase, and any anharmonicity beyond the modes' shift with strain."]}}, "run_times": {"this_calculation": ["The learned potential PET-MAD, relaxation (10 atoms): 17 s on 4 vCPUs (AMD EPYC).", "The learned potential PET-MAD, relaxation, and quasi-harmonic phonons in supercells (10-atom unit cell): 4.4 min on 4 vCPUs (AMD EPYC).", "Together these used 19 vCPU-minutes."]}}